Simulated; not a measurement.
{"formula": "KCdInCl4", "space_group": "P2_1/m", "property": "electric field gradients and quadrupole couplings", "method": {"name": "r²SCAN+rVV10", "program": "dft", "known_error": "In our tests on 74 crystals, 83 quadrupole couplings of various elements lay typically 10% from the measured ones, and within 25% four times in five, though small ones can be far off."}, "notes": ["The gradients are for atoms at rest. Vzz is the tensor's principal value of largest size. A coupling is the size of eQVzz/h, for the isotope's tabulated quadrupole moment Q (Stone, IAEA, INDC(NDS)-0833, 2021). A site's number counts its element's sites in the structure's order.", "Spin–orbit coupling is left out, which can move the gradients at and beside In. In our tests it moved some heavy elements' by next to nothing, and Bi's in Bi₂Se₃ by over half.", "The remaining notes are on the crystal's structure and ground state.", "The gap of a halide in r²SCAN+rVV10 is typically 25 to 35% too narrow, by our tests."], "caution": "Some of these results are doubtful; see the notes after them.", "values": {"sites": {"K": {"Vzz_1e21_V_per_m2": -1.12, "asymmetry": 0.72, "isotope": "39K", "quadrupole_coupling_size_MHz": 1.63, "highest_NQR_line_MHz": 0.885}, "Cd": {"Vzz_1e21_V_per_m2": 4.05, "asymmetry": 0.83}, "In": {"Vzz_1e21_V_per_m2": 2.21, "asymmetry": 0.86, "isotope": "115In", "quadrupole_coupling_size_MHz": 41.2, "highest_NQR_line_MHz": 6.44}, "Cl1": {"Vzz_1e21_V_per_m2": 11.4, "asymmetry": 0.06, "Vzz_axis": "towards a neighbouring Cd", "isotope": "35Cl", "quadrupole_coupling_size_MHz": 22.5, "highest_NQR_line_MHz": 11.3}, "Cl2": {"Vzz_1e21_V_per_m2": 12.4, "asymmetry": 0.12, "Vzz_axis": "towards a neighbouring Cd", "isotope": "35Cl", "quadrupole_coupling_size_MHz": 24.6, "highest_NQR_line_MHz": 12.3}, "Cl3": {"Vzz_1e21_V_per_m2": 7.25, "asymmetry": 0.16, "Vzz_axis": "towards a neighbouring Cd", "isotope": "35Cl", "quadrupole_coupling_size_MHz": 14.3, "highest_NQR_line_MHz": 7.19}}}, "structure": {"cell": {"a": 7.275, "b": 7.031, "c": 8.561, "beta": 108.57}, "sites": [["K", "2e", 0.219, 0.25, 0.0578], ["Cd", "2e", 0.7649, 0.25, 0.2034], ["In", "2e", 0.2588, 0.25, 0.5583], ["Cl", "2e", 0.5642, 0.25, 0.9107], ["Cl", "2e", 0.5679, 0.25, 0.3875], ["Cl", "4f", -0.0086, 0.0089, 0.7446]], "relaxed_in": "r²SCAN+rVV10", "starting_structure": "a calculated one from the Alexandria database"}, "ground_state": {"method": "r²SCAN+rVV10", "program": "dft", "energy_above_hull_meV_per_atom": 95, "magnetic_order": "none"}, "notes_on_the_results": {"notes": ["By Löwdin's projections, Cl1's p orbital along the axis of Vzz holds 1.77 electrons, and the two across it 1.95 each on average; Cl2's p orbital along the axis of Vzz holds 1.75 electrons, and the two across it 1.93 each on average; Cl3's p orbital along the axis of Vzz holds 1.83 electrons, and the two across it 1.90 each on average. These counts move charge from anions to cations, so they compare only between sites with like neighbours, and to about 0.03 electron. In our tests an imbalance of under 0.2 electron followed the gradient poorly.", "Where the asymmetry is near 1, Vzz's sign and axis say little."]}, "run_times": {"this_property": ["r²SCAN+rVV10 single point with electric field gradients (14 atoms, 96 k-points): 16 s on 16 vCPUs (Intel Xeon).", "r²SCAN+rVV10 single point (14 atoms, 96 k-points): 25 s on 16 vCPUs (Intel Xeon).", "Together these used 11 vCPU-minutes."]}}